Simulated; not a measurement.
{"formula": "Zn2CoCl6", "space_group": "C2/c", "property": "effective masses", "method": {"name": "r²SCAN+U+rVV10 without spin–orbit coupling or phonons, as the bare bands' conductivity masses, averaged over each edge's carriers at 300 K", "program": "The DFT code and BoltzTraP2 26.3.1"}, "notes": ["A carrier's mass is the harmonic mean over directions.", "The distance to the next band is the least at one k-point, among the states within 0.1 eV of the edge.", "The moments are held in their order, which a real crystal may have lost at 300 K. Another order, even of nearly the same energy, can halve or double a heavy mass.", "Values are capped at 50 mₑ. A heavier mass is only rough, and the interpolation's noise can make it far too light.", "These masses can depend strongly on the U, and with the same U two codes differed by a quarter in one of our tests. Real carriers in such a crystal may hop as small polarons, which are left out.", "Coordinates of k are in the reciprocal axes of the conventional cell.", "The remaining notes are on the crystal's structure and ground state.", "In our tests on five chlorides and bromides, the gap in r²SCAN with a U was up to 1.5 eV too narrow.", "r²SCAN+U+rVV10 can choose the wrong magnetic order, or give one to a crystal that really has none."], "caution": "Some of these results are doubtful; see the notes after them.", "structure": {"cell": {"a": 12.851, "b": 12.411, "c": 6.042, "beta": 113.61}, "sites": [["Zn", "8f", 0.1992, 0.0846, 0.335], ["Co", "4e", 0, 0.3208, 0.25], ["Cl", "8f", 0.1134, 0.4125, 0.5907], ["Cl", "8f", 0.1195, 0.233, 0.1143], ["Cl", "8f", 0.1397, 0.0764, 0.6393]], "relaxed_in": "r²SCAN+U+rVV10 (U = 2.3 eV on Co)", "starting_structure": "a calculated one from the Alexandria database"}, "values": {"electron_mass_mₑ": "over 50", "electron_masses_by_direction_mₑ": {"at 26° from [101]": 39, "along b": "over 50", "at 16° from [10−1]": "over 50"}, "electron_density_of_states_mass_mₑ": 20, "effective_density_of_conduction_states_at_300_K_per_cm3": 2.3e+21, "conduction_bottom_at": "near k = (0.3, 0, −0.08)", "distance_to_the_next_conduction_band_of_its_spin_eV": 0.01, "hole_mass_mₑ": 12, "hole_masses_by_direction_mₑ": {"at 7° from the normal to the bc plane": 7.0, "along b": 11, "at 7° from c": 37}, "hole_density_of_states_mass_mₑ": 13, "effective_density_of_valence_states_at_300_K_per_cm3": 1.1e+21, "valence_top_at": "near k = (0.3, 0, −0.08)", "distance_to_the_next_valence_band_of_its_spin_eV": 0.06}, "ground_state": {"method": "r²SCAN+U+rVV10", "program": "dft", "energy_above_hull_meV_per_atom": 39, "magnetic_order": "antiferromagnetic"}, "notes_on_the_results": {"notes": ["Electrons, whose edge lies at a point near k = (0.3, 0, −0.08): 39.4 mₑ at 26° from [101], 51 along b and 490 at 16° from [10−1], with a harmonic mean of 64. Their density-of-states mass, with all bands and valleys, is 20.3 mₑ. At the edge's own wavevector, the next band of its spin lies 0.06 eV higher. Among the states within 0.1 eV of the edge, that vertical distance falls to about 0.01 eV.", "The remaining notes are on the crystal's structure and ground state.", "The crystal's relaxation moved far from the starting structure."], "on_the_method": {"known_error": "We have no test on magnets or on bands as narrow as its electrons' and holes', whose masses depend strongly on the functional and the U, and whose real carriers often hop as small polarons."}}, "run_times": {"this_property": ["r²SCAN+U+rVV10 single point with band energies, 6 runs (18 atoms, 90 k-points, spin-polarised): from 35 s (bands at 2 k-points) to 5.9 min (bands at 320 k-points) on 16 vCPUs (Intel Xeon), summing to 17 min.", "BoltzTraP2, band interpolation and Boltzmann transport (18 atoms, 20 bands, 400 irreducible k-points): 7 s on 4 vCPUs (Intel Xeon).", "Together these used 4.6 vCPU-hours."]}}